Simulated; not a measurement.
{"property": "capture of carriers at a defect's level", "host": "Hf₀.₅Zr₀.₅O₂ in hafnia's polar orthorhombic form, with Hf and Zr in alternate (001) planes", "formula": "HfZrO4", "space_group": "Pc", "defect": "Al on a site of Hf next to Sc on a site of Hf", "symbol": "Al_Hf–Sc_Hf", "level": "(+1/0)", "method": "Every value is calculated by DFT, and not measured, in our plane-wave PAW DFT code. Each is under its method's name: the screened hybrid HSE06; DD-r²SCAN, which is r²SCAN with a share of 1/ε∞ = 0.205 of unscreened exact exchange; the middle-range hybrid HISS; or plain r²SCAN, whose gap is too narrow. The cell has 144 sites, on r²SCAN's lattice, with one mean-value k-point and smooth cutoffs centred on 510 eV (HSE06 and HISS) and 540 eV (DD-r²SCAN and r²SCAN). Each charge's start came from a search of many sites, shapes and spins in r²SCAN and HSE06, on an earlier build. HSE06 relaxed those starts. To find two states that a downhill path joins, one charge's structure is then given the other charge and relaxed. Each method relaxed both states at those spins, and followed each along the line through the minima, with closed shells kept unpolarised. Lower electronic states were searched for at both minima's structures, and not at the other points. The points take a looser SCF tolerance than the default, which moved a test's energy by under 0.2 meV. Where the carrier leaves its orbital on the defect, the difference of the two curves is extended as a straight line. Levels have Kumagai and Oba's correction (Phys. Rev. B 89, 195205), and count from that method's own band edges. The ions beyond the cell are added, as a second vibration that a point charge displaces, to the relaxation energies, Huang–Rhys factors, light, barriers and cross-sections. Cross-sections follow Alkauskas, Yan and Van de Walle (Phys. Rev. B 90, 075202), on each method's anharmonic curves. All take HSE06's electron–phonon coupling with the bands within 26 meV of the edge, uncorrected for the cell's charge, and a point charge's Sommerfeld factor at HSE06's harmonic mean mass. That analysis is by our own code. There is no spin–orbit coupling, dispersion term, vibrational entropy or narrowing of the gap by vibrations.", "lab_check": {"result": "This kind missed most of the marks that were set before it was compared with measurements. Only its levels passed. The figures are HSE06's, mostly for Si, Ge and GaN, and no gate oxide or silicon nitride was checked.", "levels": "Passed in HSE06 and DD-r²SCAN, and missed in the other two. 55 of 57 were found, and missed by 0.13 eV on average (10% of the gap), and by up to 0.67. DD-r²SCAN's missed by 0.13, HISS's by 0.18 and r²SCAN's by 0.28. Differences within a host missed by 0.14 eV, which is 90% of their mean size, though those over 0.2 eV had the right sign in 93% of pairs. The only three in oxides (Ga₂O₃ and ZnO) were all about 0.4 eV too shallow (34 to 71% of their depth). HSE06's gaps of GaN and AlN are 8% too narrow, and the other hybrids' 5 to 16% too wide. Oxides' gaps may be further off.", "relaxation_energies": "Missed. 20 were too large by 0.17 eV on average (53% of the measured mean), as an offset and not a factor, and the other hybrids' were larger still. In GaN about 0.07 eV of that comes from how the measured ones are defined. Changes within a host were good to 28%, and those over 0.1 eV had the right sign in 96% of pairs. Ten phonon energies were 37% too low, largely as they leave out the ions beyond the cell.", "light": "Missed. All 16 energies were too low, by 0.45 eV on average (17%; DD-r²SCAN's missed by 12% and HISS's by 11%) and by up to 1.3 in ZnO, though changes over 0.2 eV within a host all had the right sign. Ten widths in GaN were within 11% on average, but their order was unreliable.", "cross_sections": "Missed badly. 30 of 44 got a value. The 16 that release under three times their relaxation energy were off by a median factor of 10, and by up to 10⁵. The other 14 were off by a median factor of about 6,000, and by up to 10¹⁰ or more, nearly all too low, as were all 7 at attractive centres.", "barriers": "Missed. The cross-sections' own had a value for only 11, which missed by 0.02 eV on average, or as much as their size. Of the 16 classical barriers on the curves, 8 were under 0.1 eV, and the rest were 0.12 to 2.3 eV. So a high barrier or a small cross-section here doesn't show that the real capture is slow."}, "known_error": "A random sample, of 69 levels of 25 defects, was repeated in HSE06 in a cell about twice as large, at one k-point. In gaps over 2 eV the levels moved by 0.3% of the gap on average, the relaxation energies by 1.5% of their mean and the barriers by 5% of theirs. In narrower gaps those were 1.3%, 7% and 27%, the last mostly in a few cases. Cross-sections typically moved under twofold, but at worst by over 10⁵ (in Ge). By the later, fuller set of those repeats, about one in nine distances between the minima, and one in seven Huang–Rhys factors, moved by 10% or more. Searching 26 crossings in all coordinates changed their barriers by about 20% of their mean, and lowered 5 by over 0.1 eV. In a small cell, VASP's HSE06 repeated 172 sums of the two relaxation energies to 0.3% of their mean in the wider gaps, and to 0.5% in the narrower. In one more it ended in another electronic state, and was 55% higher. A barrier that rests on an extended curve is rough. Searching 61 defects again, with three times the random moves, found a lower state at 7 of their 183 stable charges (4%).", "definitions": "Q is the mass-weighted distance along the straight line from the higher charge's minimum (x = 0) to the lower's (x = 1). A charge's relaxation energy is its energy at the other's structure above its own minimum. Its phonon energy is from the cell's curvature along Q about that minimum, and its Huang–Rhys factor counts the phonons in its relaxation. A barrier on the curves is the least classical energy at which the two states meet, with the carrier at its band's edge. Tunnelling or a crossing off the line can make a real activation energy far lower, and a repulsive centre's field adds to it. Marcus's is (released − λ)²/4λ, for the mean relaxation energy λ, where the two are within twofold. A capture is inverted if it releases more than the final charge's relaxation energy. Light's energies are vertical ones, between the level and that band's edge. They're given where they lie in the gap and both charges keep the carrier on the defect, and don't show that it glows. A width is at half height, for a Gaussian. It takes one vibration along the line for all those in the cell, and so is narrower than they would give wherever soft and stiff ones both take part. A cross-section is for direct capture by many phonons alone, into one final structure, and is the coefficient over √(3kT/m), with the density-of-states mass. It leaves out capture through excited or hydrogen-like states, other vibrations, Auger capture and light, so a real one can be far larger. The carrier is taken to be in its band, though many oxides trap holes by themselves. A host's atom between the sites, with an empty site beside it, has sometimes just swung aside by about 1 Å, with its bonds whole. A small v is a vacancy.", "notes_with_values_in_HSE06_unless_they_name_another_method": ["In this host HSE06 traps a hole with no defect, about 0.35 eV from its band's edge. So a defect binds one only by as much as its level is deeper than that.", "Some of these results are doubtful; see the notes after them."], "band_gap_eV": {"HSE06": 5.62, "DD-r²SCAN": 6.33, "HISS": 6.49, "r²SCAN": 4.47}, "level_above_valence_band_eV": {"HSE06": 0.48, "DD-r²SCAN": 0.88, "HISS": 0.98, "r²SCAN": -0.1}, "distance_between_the_minima_u½Å": {"HSE06": 2.69, "DD-r²SCAN": 2.81, "HISS": 2.94, "r²SCAN": 1.9}, "longest_move_of_an_atom_Å": {"HSE06": 0.16, "DD-r²SCAN": 0.17, "HISS": 0.18, "r²SCAN": 0.1}, "part_of_each_relaxation_energy_from_ions_beyond_the_cell_eV": 0.29, "states": [{"charge": 1, "net_spin_μB": 1, "structure_in_HSE06": "One Al lies 0.48 Å from a 7-fold site of Hf, with 6 O at 1.82 to 2.25 Å. One O lies between the sites, with 1 O at 1.46 Å, 1 Al at 1.87 Å and 1 Zr at 2.37 Å. One Sc lies on a 7-fold site of Hf, with 6 O at 2.02 to 2.26 Å. A 3-fold site of O is empty, 2.44 Å from the Al, 1.05 Å from the O and 2.31 Å from the Sc.", "relaxation_is_a_rough_one_from_an_extended_curve_in": "HSE06, DD-r²SCAN and r²SCAN", "relaxation_energy_eV": {"HSE06": 0.96, "DD-r²SCAN": 1.12, "HISS": 1.29, "r²SCAN": 0.64}, "phonon_energy_meV": {"HSE06": 30, "DD-r²SCAN": 31, "HISS": 32, "r²SCAN": 23}, "Huang_Rhys_factor": {"HSE06": 26.0, "DD-r²SCAN": 30.0, "HISS": 35.0, "r²SCAN": 19.0}}, {"charge": 0, "net_spin_μB": 0, "structure_in_HSE06": "One Al lies 0.46 Å from a 7-fold site of Hf, with 6 O at 1.82 to 2.25 Å. One O lies between the sites, with 1 O at 1.46 Å, 1 Al at 1.87 Å and 1 Zr at 2.37 Å. One Sc lies on a 7-fold site of Hf, with 6 O at 2.01 to 2.26 Å. A 3-fold site of O is empty, 2.44 Å from the Al, 1.04 Å from the O and 2.32 Å from the Sc.", "relaxation_energy_eV": {"HSE06": 1.24, "DD-r²SCAN": 1.32, "HISS": 1.42, "r²SCAN": 0.82}, "phonon_energy_meV": {"HSE06": 34, "DD-r²SCAN": 34, "HISS": 34, "r²SCAN": 36}, "Huang_Rhys_factor": {"HSE06": 31.0, "DD-r²SCAN": 34.0, "HISS": 36.0, "r²SCAN": 18.0}}], "electron_capture": {"reaction": "Al_Hf–Sc_Hf(+1) + e⁻ → Al_Hf–Sc_Hf(0)", "centre": "attractive", "energy_released_eV": {"HSE06": 5.14, "DD-r²SCAN": 5.46, "HISS": 5.52, "r²SCAN": 4.57}, "barrier_rests_on_an_extended_curve_in": "r²SCAN", "barrier_on_the_curves_eV": {"HSE06": "over 2.5", "DD-r²SCAN": "over 2.5", "HISS": "over 2.5", "r²SCAN": "over 2.5"}, "Marcus's_barrier_eV": {"HSE06": "over 2.5", "DD-r²SCAN": "over 2.5", "HISS": "over 2.5", "r²SCAN": "over 2.5"}, "emitted_light_eV": {"HSE06": 3.9, "DD-r²SCAN": 4.14, "HISS": 4.1, "r²SCAN": 3.75}, "its_width_at_0_K_eV": {"HSE06": 0.56, "DD-r²SCAN": 0.56, "HISS": 0.58, "r²SCAN": 0.54}, "doubts_on_the_cross_section": "In HSE06 the capture releases over three times its relaxation energy, where one vibration gives far too little, and other routes usually take over. An attractive centre often captures much faster through its hydrogen-like states.", "direct_multiphonon_cross_section_at_300_K_cm²": {"HSE06": "under 1e-24", "DD-r²SCAN": "under 1e-24", "HISS": "under 1e-24", "r²SCAN": "under 1e-24"}, "in_HSE06": {"coupling_eV_per_u½Å": 0.0061, "coupling_taken_at": "Al_Hf–Sc_Hf(+1)", "Sommerfeld_factor_at_300_K": 9.2}}, "hole_capture": {"reaction": "Al_Hf–Sc_Hf(0) + h⁺ → Al_Hf–Sc_Hf(+1)", "centre": "neutral", "energy_released_eV": {"HSE06": 0.48, "DD-r²SCAN": 0.88, "HISS": 0.98, "r²SCAN": -0.1}, "barrier_rests_on_an_extended_curve_in": "HSE06, DD-r²SCAN and r²SCAN", "barrier_on_the_curves_eV": {"HSE06": 0.08, "DD-r²SCAN": 0.02, "HISS": 0.02}, "Marcus's_barrier_eV": {"HSE06": 0.09, "DD-r²SCAN": 0.02, "HISS": 0.03, "r²SCAN": 0.24}, "absorbed_light_that_frees_the_carrier_eV": {"HSE06": 1.72, "DD-r²SCAN": 2.19, "HISS": 2.4, "r²SCAN": 0.72}, "doubts_on_the_cross_section": "A value over 1.7e-14 cm² passes what s-wave scattering allows at 300 K, so it only shows that the capture is very fast.", "direct_multiphonon_cross_section_at_300_K_cm²": {"HSE06": 2.2e-15, "DD-r²SCAN": 1.9e-14, "HISS": 1.5e-14, "r²SCAN": 2.2e-18}, "its_range_among_the_hybrids_in_decades": 0.9, "in_HSE06": {"coupling_eV_per_u½Å": 0.036, "coupling_taken_at": "Al_Hf–Sc_Hf(+1)", "Sommerfeld_factor_at_300_K": 1.0, "coefficient_at_300_K_cm³_per_s": 1.6e-08, "cross_section_cm²": {"150 K": 1.5e-15, "450 K": 2.8e-15}, "its_activation_energy_near_300_K_eV": 0.02}}, "agreement_between_methods": {"the_level_lies": {"in the gap's lower half": "HSE06, DD-r²SCAN and HISS", "outside the gap": "r²SCAN"}, "the_lower_barrier_on_the_curves_is": {"the hole's": "HSE06, DD-r²SCAN, HISS and r²SCAN"}, "the_electron's_capture_is": {"inverted": "HSE06, DD-r²SCAN, HISS and r²SCAN"}, "the_hole's_capture_is": {"not inverted": "HSE06, DD-r²SCAN, HISS and r²SCAN"}, "range_of_λ_among_the_hybrids_as_percent_of_its_mean": 21}, "atoms_in_HSE06": {"orbital_that_takes_the_carrier": "By Löwdin's projections at x = 0.5 and one k-point, which can make like atoms differ, it has 58% on O13 (mostly p), 12% on O12 (mostly p) and 6% on O14 (mostly p), and 93% on the half of the atoms that is furthest from the defect.", "bonds_and_near_distances_that_change_most_Å_from_+1_to_0": ["O13–Zr4 2.156 → 2.016", "O13–Hf1 2.237 → 2.105", "Zr4–O15 2.141 → 2.270", "O12–Zr3 2.259 → 2.152", "Zr2–O13 2.307 → 2.211", "O16–Hf1 2.188 → 2.275"], "columns": "atom | place at x = 0, in Å from the defect's middle | move to x = 1, in Å | moments at x = 0 and 1, in μB | Bader charges likewise", "nearest_atoms": ["Al1 | 1.05 -1.58 0.63 | -0.01 -0.03 -0.04 | 0.00 0.00 | 2.59 2.58", "O1 | 0.92 -0.10 -0.51 | -0.01 -0.01 -0.01 | 0.00 0.00 | -0.81 -0.81", "Sc1 | -1.92 1.37 0.35 | -0.01 0.00 0.00 | 0.00 0.00 | 2.17 2.17", "O2 | 2.38 -0.19 -0.53 | -0.01 -0.01 -0.01 | 0.00 0.00 | -0.80 -0.81", "O3 | -0.40 -2.38 1.39 | 0.00 -0.01 0.01 | 0.00 0.00 | -1.49 -1.49", "O4 | 2.16 -2.73 1.57 | 0.00 -0.01 -0.01 | 0.00 0.00 | -1.47 -1.48", "O5 | 1.42 -0.43 2.08 | -0.01 -0.01 -0.02 | 0.00 0.00 | -1.46 -1.45", "O6 | 1.85 -2.61 -0.89 | -0.02 -0.03 -0.02 | 0.00 0.00 | -1.46 -1.47", "O7 | -3.21 2.35 1.55 | 0.00 0.01 0.00 | 0.00 0.00 | -1.37 -1.37", "O8 | -2.59 -0.36 -0.49 | -0.01 0.01 0.00 | 0.00 0.00 | -1.38 -1.39", "O9 | -1.20 0.30 2.03 | 0.00 0.00 0.00 | 0.00 0.00 | -1.35 -1.36", "O10 | -0.69 2.46 -1.00 | 0.00 0.00 0.00 | 0.00 0.00 | -1.41 -1.41", "Zr1 | 0.61 1.34 -2.36 | 0.00 0.00 -0.01 | 0.00 0.00 | 2.74 2.74", "O11 | -0.54 2.70 1.54 | 0.00 -0.01 0.00 | 0.00 0.00 | -1.38 -1.38", "Zr2 | 0.58 -3.63 -2.18 | -0.06 -0.06 -0.05 | 0.00 0.00 | 2.74 2.75", "O12 | 1.27 -5.37 -3.05 | 0.11 -0.03 0.01 | 0.11 0.00 | -1.32 -1.38", "O13 | -1.21 -4.80 -3.06 | -0.03 0.04 0.00 | 0.73 0.00 | -0.88 -1.36", "O14 | -3.82 -5.41 -3.04 | -0.07 0.00 0.00 | 0.04 0.00 | -1.35 -1.37", "Zr3 | 3.13 -6.42 -2.30 | 0.01 0.01 -0.01 | 0.00 0.00 | 2.74 2.74", "O15 | -3.37 -7.80 -1.01 | 0.00 0.02 0.00 | 0.00 0.00 | -1.38 -1.39", "Hf1 | -1.78 -3.67 -4.91 | 0.01 -0.05 0.09 | 0.00 0.00 | 2.78 2.78", "Zr4 | -2.16 -6.55 -2.26 | 0.06 0.14 -0.04 | 0.00 0.00 | 2.74 2.74", "O16 | -3.36 -2.73 -6.10 | -0.01 -0.01 0.01 | 0.00 0.00 | -1.39 -1.39"]}, "curves_in_HSE06": {"columns": "x | Q in u½Å | the cell's energy in eV above its own minimum, of Al_Hf–Sc_Hf(+1) | of Al_Hf–Sc_Hf(0). Brackets mark a point that the curve leaves out, as one charge's electrons are changing their state there or before it, and a dash one that wasn't obtained.", "points": ["-1.76 | -4.73 | 2.604 | 6.714", "-1.30 | -3.49 | 1.403 | 4.734", "-0.85 | -2.30 | 0.604 | 3.150", "-0.43 | -1.15 | 0.149 | 1.904", "0.00 | 0.00 | 0.000 | 0.958", "0.25 | 0.67 | 0.049 | 0.547", "0.50 | 1.35 | 0.188 | 0.247", "0.75 | 2.02 | 0.391 | 0.063", "1.00 | 2.69 | (0.544) | 0.000", "1.37 | 3.70 | (0.683) | 0.148", "1.75 | 4.71 | (1.119) | 0.612", "2.12 | 5.71 | (1.889) | 1.414", "2.50 | 6.72 | – | 2.618"]}, "host_crystal": {"primitive_cell_Å": ["0.0000 5.0511 0.0000", "-0.0077 0.0000 5.0781", "5.2654 0.0000 -0.0080"], "supercell_matrix": [[-2, 1, -1], [1, -2, -1], [-1, -2, 1]], "nearest_image_Å": 12.5, "means_over_directions_in_r²SCAN": {"optical_permittivity": 4.88, "static_permittivity": 23.6, "mean_longitudinal_optical_phonon_meV": 83}, "masses_of_one_band_and_valley_in_HSE06": {"electron": {"density_of_states": 1.8, "harmonic_mean": 1.8}, "hole": {"density_of_states": 2.5, "harmonic_mean": 1.7}}}, "notes_on_the_results": {"notes_with_values_in_HSE06_unless_they_name_another_method": ["This Al_Hf–Sc_Hf(+1) lies 0.16 eV above the lowest that was found at that charge, and so is metastable. The level between the two charges' lowest states is at 0.64 eV from the valence band's edge.", "The search for starts, in HSE06 or r²SCAN, met a state well under its own lowest Al_Hf–Sc_Hf(+1), at this charge or another, in which the host had rearranged further or another defect had formed. That state wasn't taken as a start.", "In r²SCAN the level lies outside the gap, so one of the two charges would give up its carrier to a band.", "With no defect, this host traps two holes in HSE06 as an O–O bond, and this level is little deeper than that, if at all. "]}, "run_times": ["HSE06 relaxation and search for lower electronic states in our DFT code, 4 runs (144 atoms): 30 to 75 s each on one H100.", "HSE06 in our DFT code: both charges' relaxations, the points of both curves, and the searches for lower electronic states (144 atoms): 242 s on one H100.", "HSE06 relaxation of the perfect supercell, and band edges in the primitive cell, in our DFT code (144 atoms): 24 s on one H200.", "HSE06 electron–phonon couplings with the band edges in our DFT code (144 atoms): 108 s on one H100.", "DD-r²SCAN in our DFT code: both charges' relaxations, the points of both curves, and the searches for lower electronic states (144 atoms): 276 s on one H100.", "DD-r²SCAN relaxation of the perfect supercell, and band edges in the primitive cell, in our DFT code (144 atoms): 24 s on one H200.", "HISS in our DFT code: both charges' relaxations, the points of both curves, and the searches for lower electronic states (144 atoms): 295 s on one H100.", "HISS relaxation of the perfect supercell, and band edges in the primitive cell, in our DFT code (144 atoms): 34 s on one H200.", "r²SCAN in our DFT code: both charges' relaxations, the points of both curves, and the searches for lower electronic states (144 atoms): 1,002 s on 32 vCPUs (Intel Xeon 6975P-C).", "r²SCAN relaxation of the perfect supercell, and band edges in the primitive cell, in our DFT code (144 atoms): 17 s on 32 vCPUs (AMD EPYC)."]}